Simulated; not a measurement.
{"formula": "AgVTeO6", "space_group": "P-31c", "property": "Seebeck coefficient against doping and temperature", "of": {"carriers": "electrons"}, "method": {"name": "Boltzmann equation at a constant relaxation time, on HSE06's bands with spin–orbit coupling, as our own script fitted them to its levels and r²SCAN's", "program": "The DFT code and BoltzTraP2 26.3.1", "known_error": "In our tests on five undoped semimetals at 300 K, it had the wrong sign in two, and missed the measured coefficients by 8 to 79 μV/K, while it gave another, Fe₂VAl, a false gap of about 1 eV. In later tests with the DFT code on ScAs and WSi₂, whose bands overlap by over 1 eV, it had the right signs, and missed their small coefficients by up to 7 μV/K. In our tests on 16 doped crystals with gaps under 1 eV in r²SCAN, it missed 66 measured coefficients by 20 μV/K in the median, and nine in ten by under 70. Our checks add no k-points between the lines that a note describes, so a value can occasionally be off by several times what they show, above all where many bands cross near an edge, as in a supercell."}, "notes": ["Each mass is that of one parabolic band with as many electrons and the same conductivity or Seebeck coefficient. Those are of the electrons alone, and count the undoped crystal's own among them.", "While one sign of carrier conducts, the coefficient depends on how the relaxation time changes with energy, and not on its length. The second set of values has scattering in proportion to the density of states, which in doped crystals missed measurements by more, nearly always falling short, and sometimes had the wrong sign.", "The highest power factor is sought among the dopings of 10¹⁷ to 10²¹ per cm³ that give the coefficient the carriers' own sign, and leave the Fermi level within 0.5 eV of the gap.", "Doping only moves the Fermi level in the static crystal's bands, which is crude at 10²¹ per cm³. Phonon drag and polarons are left out, and whether the crystal can be so doped or so heated isn't calculated.", "The remaining notes are on the crystal's structure and ground state.", "r²SCAN puts Cu's and Ag's filled d levels too high, so such a compound's gap is typically 0.8 to 1.5 eV too narrow, and can close."], "caution": "Some of these results are doubtful; see the notes after them.", "values": {"net_doping_per_cm3": [1e+18, 1e+19, 1e+20, 1e+21], "seebeck_coefficient_microvolt_per_K": {"300 K": [-540, -344, -164, -37], "600 K": [-632, -434, -241, -72], "900 K": [-546, -478, -284, -103]}, "seebeck_coefficient_with_scattering_by_density_of_states_microvolt_per_K": {"300 K": [-478, -282, -109, -19], "600 K": [-574, -377, -188, -39], "900 K": [-577, -428, -235, -60]}, "seebeck_coefficient_by_axis_microvolt_per_K": {"a": {"300 K": [-541, -345, -166, -37], "600 K": [-633, -435, -242, -72], "900 K": [-596, -480, -285, -104]}, "c": {"300 K": [null, null, null, null], "600 K": [null, null, null, null], "900 K": [454, null, null, null]}}, "conductivity_over_relaxation_time_1e18_per_ohm_m_s": {"300 K": [0.03, 0.3, 2.8, 20], "600 K": [0.025, 0.25, 2.5, 19], "900 K": [0.028, 0.21, 2.1, 16]}, "conductivity_over_relaxation_time_by_axis_1e18_per_ohm_m_s": {"a": {"300 K": [0.043, 0.43, 4.1, 30], "600 K": [0.037, 0.37, 3.6, 28], "900 K": [0.041, 0.32, 3.1, 24]}, "c": {"300 K": [null, null, null, null], "600 K": [null, null, null, null], "900 K": [0.004, null, null, null]}}, "undoped_seebeck_coefficient_microvolt_per_K": {"600 K": -319, "900 K": -262}, "undoped_seebeck_coefficient_with_scattering_by_density_of_states_microvolt_per_K": {"600 K": -717, "900 K": -519}, "undoped_seebeck_coefficient_by_axis_microvolt_per_K": {"a": {"600 K": -552, "900 K": -430}, "c": {"600 K": 956, "900 K": 737}}, "undoped_conductivity_over_relaxation_time_1e18_per_ohm_m_s": {"600 K": 0.00029, "900 K": 0.016}, "undoped_conductivity_over_relaxation_time_by_axis_1e18_per_ohm_m_s": {"a": {"600 K": 0.00037, "900 K": 0.021}, "c": {"600 K": 0.00013, "900 K": 0.007}}, "undoped_carriers_of_each_sign_per_cm3": {"600 K": 7600000000000000.0, "900 K": 5.2e+17}, "fermi_level_above_the_conduction_band_bottom_eV": {"300 K": [-0.1, -0.04, 0.04, 0.21], "600 K": [-0.25, -0.13, -0.01, 0.2], "900 K": [-0.42, -0.26, -0.07, 0.17]}, "conductivity_mass_in_electron_masses": {"300 K": [0.94, 0.95, 1.0, 1.4], "600 K": [1.1, 1.1, 1.1, 1.5], "900 K": [1.3, 1.3, 1.4, 1.7]}, "seebeck_mass_in_electron_masses": {"300 K": [1.4, 1.4, 1.5, 1.2], "600 K": [1.5, 1.5, 1.5, 1.2], "900 K": [1.4, 1.4, 1.4, 1.2]}, "highest_power_factor_over_relaxation_time_1e10_W_per_m_K2_s": {"300 K": 7.9, "600 K": 17, "900 K": 22}, "doping_at_that_power_factor_per_cm3": {"300 K": 2e+20, "600 K": 3e+20, "900 K": 4e+20}, "seebeck_coefficient_at_that_power_factor_microvolt_per_K": {"300 K": -134, "600 K": -165, "900 K": -178}, "gap_of_these_bands_eV": 1.08}, "structure": {"cell": {"a": 5.098, "c": 10.062}, "sites": [["Ag", "2b", 0, 0, 0], ["V", "2c", "1/3", "2/3", 0.25], ["Te", "2d", "2/3", "1/3", 0.25], ["O", "12i", 0.0067, 0.3863, 0.1445]], "relaxed_in": "r²SCAN", "starting_structure": "a calculated one from the Alexandria database"}, "ground_state": {"method": "r²SCAN", "program": "dft", "energy_above_hull_meV_per_atom": 36, "magnetic_order": "none"}, "notes_on_the_results": {"notes": ["The bands are r²SCAN's, corrected by a fit to HSE06's own levels at 38 k-points. Near the edges the fit misses a point that is left out of it by about 2 meV, on average.", "The bands have a gap of 1.08 eV, against a gap of 0.15 eV in r²SCAN with spin–orbit coupling.", "Within 0.3 eV of their bottom, the conduction bands have minima at Γ (one valley) and at A (one valley, 0.05 eV higher). Valleys with a barrier of under 15 meV between them count as one. Where two bands cross, the interpolation can make the crossing look like a valley.", "The sums count the calculated bands' states within 1.2 eV of the band edges, with BoltzTraP2's limit on the Fermi function's argument (fd._FD_XMAX) set to 60. For the second set, our script finds the mean squared velocity at each energy in bins of 0.005 meV, on up to eight randomly shifted k-meshes.", "BoltzTraP2 interpolated the bands from 248 k-points that symmetry leaves distinct, and misses further points near the edges by about 2 meV. The crystal's lattice planes lie up to 10.1 Å apart, so each k-point near a band edge was put on a line of 16 across the zone, at right angles to those planes. As a check, the sums were repeated with lines of half as many, and with a Fourier series that is smoother from one line to the next, each time with other random shifts. That changes the given tables of Seebeck coefficients and conductivities by 5% or less, with a coefficient's size taken as at least 86 μV/K and at most 500. Any that it changes by over 5%, or doesn't give, is null, as is an axis's coefficient wherever its conductivity is. So is any mass or power factor that rests on one, or itself changes by over 10%, or whose best doping isn't settled. The values along an axis are null wherever it conducts under 2% as well as the best, since the fit's errors of a few meV can exceed the bands' own dispersion along it.", "The undoped crystal's own electrons and holes change the coefficient by 10 μV/K or more up to 10¹⁸ per cm³ at 900 K, and the second set's often at heavier doping and lower temperature too. Those values hang on the gap, and on giving electrons and holes the same relaxation time.", "The undoped values hang on the gap, and the coefficient above all on the assumption that electrons and holes have the same relaxation time. At 600 K they hold only for a perfect crystal, since a real one's defects can outnumber so few carriers. At 300 K so few carriers cross the gap that they aren't given.", "The values without an axis are for grains of all orientations side by side. It can conduct under 5% as well along c as it does at best, so the coefficient there is of little use, and a few carriers of the other sign can set it."]}, "run_times": {"this_property": ["r²SCAN+SOC single point with band energies, 4 runs (18 atoms, 108 k-points): from 16 s (bands at 8 k-points) to 35 s (bands at 68 k-points) on 16 vCPUs (AMD EPYC), summing to 93 s.", "Gaussian-process model of a hybrid's correction to the bands, 3 runs: 1 s each on 4 vCPUs (AMD EPYC), summing to 3 s.", "HSE06+SOC single point with band energies, 4 runs (18 atoms, 32 k-points, light settings): from 83 s (bands at 6 k-points) to 96 s (bands at 9 k-points) on 32 vCPUs (AMD EPYC), summing to 6.0 min.", "r²SCAN+SOC single point with band energies, 2 runs (18 atoms, 108 k-points, bands at 90 k-points): 37 s to 1.8 min each on 16 vCPUs (Intel Xeon).", "BoltzTraP2, band interpolation and Boltzmann transport, 3 runs (18 atoms, 10 bands): from 12 s (128 irreducible k-points) to 16 s (248 irreducible k-points) on 4 vCPUs (AMD EPYC), summing to 42 s.", "BoltzTraP2, band interpolation and search for valleys (18 atoms, 10 bands, 74 irreducible k-points): 2 s on 4 vCPUs (AMD EPYC).", "Together these used 4.3 vCPU-hours."]}}